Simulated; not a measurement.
{"material": "amorphous Si₀.₇Ti₀.₃O₂ on monolayer MoS₂", "family": "amorphous insulators on monolayer channels", "design": {"channel": "MoS2", "host": "Si", "guest": "Ti", "share": 0.3, "nitrogen": 0}, "what": "one periodic stack of amorphous Si₀.₇Ti₀.₃O₂ and monolayer MoS₂, with two interfaces", "formula": "Mo12Ti12H8O84S24Si28", "method": "A stack is periodic, with one perfect trigonal prismatic sheet of 12 formula units between the two faces of a film of the insulator. The film was melted and quenched alone by the learned potential PET-MAD, with every mass set to 25 u, and four hydrogens on each face, which extra anions balance (two H₂O in an oxide). Restraints kept it within 21 Å, the anions apart, and each hydrogen on an anion near its face. That potential, with D3's dispersion, laid the sheet on the film and set the stack's height. Then r²SCAN+rVV10 relaxed its atoms for up to about eight steps at Γ, and r²SCAN at one other k-point lined up the sheet and the film's middle by the potentials at their atoms. The insulator's edges are medians over 6 cells of the glass alone, which PET-MAD quenched and r²SCAN relaxed. They are from PBE0 with 1/ε∞ of exact exchange, in one snapshot of PET-MAD's zero-point and 300 K vibrations. The sheet is cut from the 2H crystal, as r²SCAN+rVV10 relaxes that. Its edges are the free sheet's in HSE06, each moved as spin–orbit coupling moves r²SCAN's. The code is our DFT code, but for the crystal, the spin–orbit shifts and the glass's ε∞, which are VASP's.", "check_against_measurements": {"summary": "This method failed its check, against 20 barriers for holes by photoemission on MoS₂ and WS₂ of one or more layers. A change of insulator was 1.31 eV off (root mean square), where 0.5 was allowed and predicting no change gives 1.28. The values were 1.0 eV off, and the worst, one each of TiO₂ and ZnO, 2.5 eV. Three changes of channel on silica were 0.95 eV off, against 0.57. Six conduction edges by internal photoemission were from 0.4 eV too low to 1.4 eV too high. These figures are from before hydrogen was tethered to the anions in the melt. The channel's gap, which the barrier for electrons subtracts, is unchecked, as are the density, the permittivity and the bonds.", "properties": {}}, "caveats": ["The barriers rest on the dipoles of the film's faces, which the potential and the assumed amount of hydrogen set, and the standard errors leave that out. The potential feels no long-range field, and nothing keeps a film unpolarised. So a stack's barriers are for the film's middle, between faces whose own can differ by 2 eV. An insulator that is grown on a sheet may meet it quite differently, and its screening of the sheet's gap isn't included.", "A stack has a gap if r²SCAN gives it over 0.3 eV at its one k-point. The others are averaged in, and the mean is unsound if they are the majority.", "By our own rule, a cell is partly crystallised if its cations' strongest Bragg peak is over half a perfect crystal's. Glassy ones have 0.15 to 0.4 of it, and some lie between.", "The hybrid's gaps of these glasses can miss those of real films by about 2 eV either way. Silica's is 9.9 eV against a measured 8.9 (Afanas'ev and Stesmans, 2000).", "The quick quench leaves defects in some films, such as molecules of water, or silicon with under four anions."], "against_photoemission": "This very pair wasn't compared. In the check's SiO₂ on monolayer MoS₂, the insulator's conduction edge over the channel's valence edge is 1.41 eV above one group's measured value. In the check's SiO₂ on multilayer MoS₂, the insulator's conduction edge over the channel's valence edge is 0.97 eV above one group's measured value. This design may miss by another amount.", "this_stack": {"electron_barrier_ev": 1.827, "hole_barrier_ev": 3.297, "r2scan_gap_at_one_k_point_ev": 2.025}, "mean_of_all_stacks": {"electron_barrier_ev": 1.43, "hole_barrier_ev": 3.693, "percent_with_a_gap": 100.0}, "partly_crystallised": false, "strongest_bragg_peak_of_the_cations": 0.197, "closest_pair_across_without_hydrogen": {"atoms": "S–O", "angstrom": 3.04}, "hydrogens_on_no_anion": 0, "oxygens_with_two_or_more_hydrogens": 1, "silicons_with_under_four_anions": 0, "quench_ps": 13.8, "structure_from_learned_potential": {"lattice_angstrom": [[11.0, 0.0, 0.0], [-5.5, 9.526, 0.0], [0.0, 0.0, 28.035]], "sites_fractional": [["Mo", 0.1652, 0.6749, 0.0483], ["S", 0.8308, 0.3421, 0.9921], ["S", 0.8313, 0.3425, 0.103], ["Mo", 0.3313, 0.0081, 0.048], ["S", 0.0, 0.6761, 0.9931], ["S", 0.998, 0.675, 0.1036], ["Mo", 0.165, 0.1747, 0.0476], ["S", 0.8321, 0.8413, 0.9931], ["S", 0.8315, 0.8423, 0.1033], ["Mo", 0.3306, 0.5081, 0.0481], ["S", 0.9981, 0.175, 0.9921], ["S", 0.9984, 0.1767, 0.1025], ["Mo", 0.4973, 0.8407, 0.048], ["S", 0.1653, 0.5095, 0.9925], ["S", 0.1638, 0.5078, 0.1034], ["Mo", 0.4982, 0.3415, 0.0478], ["S", 0.1653, 0.0078, 0.9924], ["S", 0.1654, 0.0092, 0.1035], ["Mo", 0.6636, 0.6738, 0.0481], ["S", 0.3318, 0.3421, 0.9925], ["S", 0.3315, 0.3416, 0.1027], ["Mo", 0.8312, 0.0086, 0.0478], ["S", 0.4963, 0.6733, 0.993], ["S", 0.4975, 0.6748, 0.1037], ["Mo", 0.6641, 0.1748, 0.0478], ["S", 0.3311, 0.8413, 0.9927], ["S", 0.3316, 0.8422, 0.1036], ["Mo", 0.8313, 0.5089, 0.0477], ["S", 0.4973, 0.1746, 0.9925], ["S", 0.498, 0.175, 0.1033], ["Mo", 0.9995, 0.842, 0.0483], ["S", 0.6639, 0.5083, 0.9925], ["S", 0.6645, 0.508, 0.1034], ["Mo", 0.9982, 0.3426, 0.0474], ["S", 0.6641, 0.0076, 0.9925], ["S", 0.6644, 0.0082, 0.1032], ["O", 0.1851, 0.5785, 0.4584], ["O", 0.9586, 0.543, 0.706], ["O", 0.1182, 0.2878, 0.6963], ["O", 0.5421, 0.2139, 0.3407], ["Ti", 0.0739, 0.8285, 0.4143], ["Si", 0.642, 0.3366, 0.3024], ["O", 0.2304, 0.2242, 0.7633], ["O", 0.1881, 0.161, 0.4964], ["Si", 0.302, 0.8601, 0.7107], ["O", 0.7246, 0.282, 0.2687], ["Si", 0.256, 0.5476, 0.5036], ["O", 0.1077, 0.0749, 0.6434], ["Si", 0.1486, 0.2458, 0.6446], ["Si", 0.4555, 0.363, 0.6488], ["Ti", 0.3783, 0.3554, 0.2718], ["O", 0.3714, 0.4844, 0.3099], ["Ti", 0.983, 0.9195, 0.703], ["O", 0.8696, 0.7322, 0.7094], ["Si", 0.7341, 0.1801, 0.6949], ["O", 0.2669, 0.2759, 0.4013], ["O", 0.0667, 0.4812, 0.3749], ["O", 0.6337, 0.2465, 0.7031], ["Ti", 0.3188, 0.3101, 0.4633], ["O", 0.0086, 0.0396, 0.8268], ["O", 0.4801, 0.3184, 0.479], ["Ti", 0.1703, 0.1394, 0.3547], ["O", 0.9271, 0.0212, 0.4665], ["O", 0.2595, 0.4753, 0.7689], ["O", 0.1859, 0.8591, 0.6721], ["O", 0.1014, 0.6222, 0.6236], ["Si", 0.6742, 0.7905, 0.8427], ["O", 0.4033, 0.8211, 0.6805], ["O", 0.383, 0.3717, 0.8359], ["Si", 0.7623, 0.1632, 0.2534], ["O", 0.6154, 0.7788, 0.6714], ["O", 0.5362, 0.9714, 0.3529], ["O", 0.6666, 0.2469, 0.4971], ["Si", 0.8677, 0.1251, 0.4793], ["O", 0.0479, 0.2544, 0.6063], ["O", 0.8728, 0.2983, 0.6705], ["O", 0.9157, 0.6086, 0.7997], ["Si", 0.5854, 0.0855, 0.4785], ["O", 0.1624, 0.991, 0.3835], ["O", 0.7424, 0.4764, 0.3335], ["Ti", 0.925, 0.4707, 0.6407], ["O", 0.7862, 0.737, 0.837], ["O", 0.7161, 0.4646, 0.4363], ["O", 0.3993, 0.2249, 0.6824], ["O", 0.5171, 0.7507, 0.3103], ["O", 0.0034, 0.1779, 0.3654], ["O", 0.8616, 0.5972, 0.8934], ["O", 0.53, 0.6812, 0.8158], ["O", 0.3454, 0.4778, 0.4839], ["O", 0.6658, 0.6389, 0.5954], ["Si", 0.4781, 0.185, 0.7229], ["Si", 0.0462, 0.0101, 0.4976], ["Ti", 0.3631, 0.5263, 0.8235], ["O", 0.2677, 0.087, 0.8293], ["O", 0.0594, 0.8341, 0.5947], ["O", 0.0253, 0.0318, 0.3049], ["Ti", 0.8559, 0.0774, 0.7795], ["Ti", 0.7027, 0.6815, 0.6588], ["Si", 0.9142, 0.0762, 0.3195], ["O", 0.7997, 0.5289, 0.6252], ["Si", 0.153, 0.3151, 0.7524], ["O", 0.8953, 0.1855, 0.2858], ["O", 0.5322, 0.8597, 0.595], ["O", 0.8945, 0.7255, 0.3922], ["Si", 0.4532, 0.6153, 0.346], ["Si", 0.0072, 0.9444, 0.604], ["O", 0.1337, 0.433, 0.5366], ["O", 0.3549, 0.6947, 0.5303], ["O", 0.1776, 0.7472, 0.3983], ["O", 0.2711, 0.5489, 0.8727], ["O", 0.4822, 0.2572, 0.7739], ["O", 0.6565, 0.0394, 0.6626], ["O", 0.7034, 0.0429, 0.4661], ["O", 0.3453, 0.6306, 0.3818], ["O", 0.7143, 0.4889, 0.5299], ["O", 0.3009, 0.8613, 0.5854], ["O", 0.203, 0.7499, 0.7503], ["Ti", 0.0073, 0.6805, 0.7434], ["O", 0.6321, 0.7878, 0.8985], ["Si", 0.681, 0.5009, 0.5849], ["O", 0.5774, 0.6016, 0.3738], ["O", 0.2846, 0.3282, 0.2155], ["O", 0.0552, 0.8355, 0.8506], ["O", 0.8763, 0.8719, 0.6403], ["Si", 0.1087, 0.9687, 0.8154], ["Si", 0.5849, 0.1238, 0.3756], ["O", 0.0658, 0.8848, 0.4757], ["Si", 0.6089, 0.9172, 0.3152], ["Si", 0.9955, 0.3161, 0.5638], ["O", 0.8081, 0.1771, 0.1982], ["O", 0.0135, 0.2546, 0.7851], ["Si", 0.5521, 0.8753, 0.6525], ["Si", 0.6458, 0.3804, 0.4858], ["O", 0.4787, 0.9711, 0.5161], ["Ti", 0.7263, 0.5696, 0.3845], ["O", 0.8962, 0.9966, 0.7301], ["O", 0.8942, 0.1773, 0.5332], ["O", 0.9069, 0.3846, 0.5823], ["O", 0.5522, 0.3784, 0.2671], ["Si", 0.1992, 0.6125, 0.4023], ["Ti", 0.9437, 0.3003, 0.3878], ["Si", 0.347, 0.2391, 0.8021], ["O", 0.9533, 0.2713, 0.4489], ["O", 0.5603, 0.5048, 0.6782], ["O", 0.5137, 0.091, 0.428], ["Si", 0.9025, 0.6908, 0.8452], ["O", 0.7491, 0.1281, 0.7479], ["O", 0.008, 0.0821, 0.2033], ["O", 0.0813, 0.9144, 0.7598], ["O", 0.732, 0.9452, 0.8207], ["O", 0.3961, 0.0174, 0.7312], ["O", 0.9902, 0.9915, 0.5523], ["O", 0.5372, 0.3592, 0.6007], ["O", 0.3098, 0.3511, 0.6306], ["Si", 0.1629, 0.7866, 0.6181], ["O", 0.2943, 0.201, 0.3067], ["Si", 0.4179, 0.8456, 0.5558], ["O", 0.6334, 0.0049, 0.2658], ["O", 0.762, 0.9507, 0.3348], ["O", 0.7572, 0.2183, 0.3768], ["H", 0.8751, 0.1434, 0.1941], ["H", 0.0094, 0.0395, 0.2334], ["H", 0.0986, 0.1681, 0.2035], ["H", 0.3193, 0.3627, 0.1839], ["H", 0.3131, 0.6093, 0.8998], ["H", 0.9088, 0.5446, 0.8983], ["H", 0.7072, 0.8186, 0.9213], ["H", 0.0627, 0.1339, 0.839]]}, "structure_after_r2scan": {"lattice_angstrom": [[11.0, 0.0, 0.0], [-5.5, 9.526, 0.0], [0.0, 0.0, 28.035]], "sites_fractional": [["Mo", 0.1532, 0.6968, 0.0476], ["S", 0.8196, 0.364, 0.9911], ["S", 0.8194, 0.3635, 0.1025], ["Mo", 0.3196, 0.0301, 0.0469], ["S", 0.9878, 0.6977, 0.992], ["S", 0.986, 0.6966, 0.1031], ["Mo", 0.1525, 0.1959, 0.0468], ["S", 0.8198, 0.8632, 0.9918], ["S", 0.8192, 0.8634, 0.1028], ["Mo", 0.3187, 0.5297, 0.0474], ["S", 0.9859, 0.1965, 0.9911], ["S", 0.9863, 0.1975, 0.1022], ["Mo", 0.4859, 0.8632, 0.0472], ["S", 0.1531, 0.5308, 0.9915], ["S", 0.1519, 0.5292, 0.1031], ["Mo", 0.487, 0.3634, 0.0468], ["S", 0.1528, 0.0296, 0.9912], ["S", 0.1535, 0.0303, 0.1029], ["Mo", 0.6521, 0.696, 0.0472], ["S", 0.3196, 0.3634, 0.9913], ["S", 0.3198, 0.3627, 0.1022], ["Mo", 0.8191, 0.0302, 0.047], ["S", 0.484, 0.6955, 0.992], ["S", 0.4858, 0.6964, 0.1031], ["Mo", 0.653, 0.1965, 0.0468], ["S", 0.3193, 0.8629, 0.9915], ["S", 0.3199, 0.8641, 0.103], ["Mo", 0.8197, 0.5305, 0.047], ["S", 0.4863, 0.1965, 0.9911], ["S", 0.4868, 0.1967, 0.1026], ["Mo", 0.9869, 0.8636, 0.0474], ["S", 0.653, 0.5304, 0.9912], ["S", 0.6529, 0.5298, 0.1028], ["Mo", 0.986, 0.3636, 0.0468], ["S", 0.6524, 0.0292, 0.9912], ["S", 0.6524, 0.0298, 0.1026], ["O", 0.1846, 0.5764, 0.4596], ["O", 0.9643, 0.5366, 0.7056], ["O", 0.12, 0.2767, 0.6969], ["O", 0.5406, 0.2115, 0.3434], ["Ti", 0.0766, 0.8247, 0.4138], ["Si", 0.6406, 0.3321, 0.3045], ["O", 0.2353, 0.2151, 0.7629], ["O", 0.1914, 0.1551, 0.4969], ["Si", 0.3085, 0.8525, 0.7111], ["O", 0.7183, 0.2723, 0.2708], ["Si", 0.2559, 0.542, 0.504], ["O", 0.1114, 0.068, 0.6431], ["Si", 0.1526, 0.2388, 0.6449], ["Si", 0.4594, 0.355, 0.6491], ["Ti", 0.3781, 0.3526, 0.2725], ["O", 0.3677, 0.4773, 0.3121], ["Ti", 0.988, 0.9137, 0.7039], ["O", 0.8764, 0.7256, 0.7095], ["Si", 0.7404, 0.172, 0.6952], ["O", 0.2671, 0.2716, 0.4011], ["O", 0.0697, 0.4777, 0.3755], ["O", 0.6385, 0.2372, 0.7023], ["Ti", 0.32, 0.3044, 0.4628], ["O", 0.0148, 0.0309, 0.827], ["O", 0.4844, 0.3171, 0.478], ["Ti", 0.1716, 0.1354, 0.354], ["O", 0.9309, 0.0168, 0.4662], ["O", 0.2659, 0.4672, 0.7678], ["O", 0.19, 0.8489, 0.6728], ["O", 0.1044, 0.6135, 0.6227], ["Si", 0.6803, 0.7808, 0.8399], ["O", 0.41, 0.8144, 0.6807], ["O", 0.3895, 0.3661, 0.835], ["Si", 0.7598, 0.1572, 0.2542], ["O", 0.6212, 0.7715, 0.6729], ["O", 0.5362, 0.968, 0.3533], ["O", 0.6681, 0.2421, 0.498], ["Si", 0.8719, 0.1209, 0.4794], ["O", 0.0527, 0.2495, 0.6067], ["O", 0.88, 0.2915, 0.6714], ["O", 0.9231, 0.6003, 0.7991], ["Si", 0.5884, 0.0804, 0.4795], ["O", 0.1646, 0.9869, 0.3828], ["O", 0.7462, 0.4717, 0.335], ["Ti", 0.9284, 0.463, 0.6412], ["O", 0.7997, 0.738, 0.832], ["O", 0.7236, 0.4613, 0.4368], ["O", 0.4037, 0.2157, 0.682], ["O", 0.5192, 0.7448, 0.3123], ["O", 0.0051, 0.1755, 0.3659], ["O", 0.8553, 0.5889, 0.8916], ["O", 0.5432, 0.6746, 0.8087], ["O", 0.3423, 0.4704, 0.4832], ["O", 0.6695, 0.6327, 0.5965], ["Si", 0.4834, 0.1772, 0.7226], ["Si", 0.049, 0.0044, 0.4976], ["Ti", 0.3752, 0.5234, 0.8212], ["O", 0.2745, 0.0801, 0.8291], ["O", 0.0643, 0.8274, 0.595], ["O", 0.0249, 0.0284, 0.3055], ["Ti", 0.8601, 0.0706, 0.781], ["Ti", 0.7072, 0.6732, 0.66], ["Si", 0.9142, 0.0735, 0.3204], ["O", 0.8043, 0.5235, 0.6256], ["Si", 0.1577, 0.3062, 0.7528], ["O", 0.894, 0.1815, 0.2866], ["O", 0.5377, 0.8512, 0.5955], ["O", 0.8973, 0.7246, 0.3916], ["Si", 0.454, 0.6088, 0.3477], ["Si", 0.0105, 0.9365, 0.6041], ["O", 0.1341, 0.4286, 0.5374], ["O", 0.3579, 0.6879, 0.531], ["O", 0.1811, 0.7443, 0.398], ["O", 0.2915, 0.5556, 0.8708], ["O", 0.4883, 0.2507, 0.7733], ["O", 0.6651, 0.0318, 0.6626], ["O", 0.7075, 0.0397, 0.4663], ["O", 0.3481, 0.626, 0.3841], ["O", 0.7172, 0.485, 0.5302], ["O", 0.3065, 0.8547, 0.5866], ["O", 0.21, 0.7423, 0.7508], ["Ti", 0.0154, 0.6746, 0.7435], ["O", 0.6253, 0.7556, 0.8948], ["Si", 0.685, 0.4951, 0.5855], ["O", 0.5782, 0.5939, 0.3751], ["O", 0.2855, 0.3306, 0.2163], ["O", 0.0626, 0.8264, 0.8507], ["O", 0.8807, 0.8637, 0.6406], ["Si", 0.1152, 0.9605, 0.816], ["Si", 0.5849, 0.1193, 0.3769], ["O", 0.0695, 0.8796, 0.4755], ["Si", 0.6095, 0.9119, 0.3164], ["Si", 0.9975, 0.3095, 0.5645], ["O", 0.8049, 0.1761, 0.1991], ["O", 0.0192, 0.2466, 0.7859], ["Si", 0.5589, 0.8679, 0.653], ["Si", 0.6494, 0.3768, 0.4859], ["O", 0.4843, 0.9654, 0.5175], ["Ti", 0.7301, 0.5663, 0.3853], ["O", 0.8984, 0.9868, 0.7313], ["O", 0.8984, 0.1705, 0.5335], ["O", 0.9055, 0.3746, 0.5828], ["O", 0.5528, 0.3779, 0.2696], ["Si", 0.2011, 0.6088, 0.4033], ["Ti", 0.9449, 0.2972, 0.3883], ["Si", 0.353, 0.2323, 0.8018], ["O", 0.9583, 0.2679, 0.4493], ["O", 0.565, 0.4958, 0.6789], ["O", 0.5138, 0.0841, 0.4295], ["Si", 0.9082, 0.6839, 0.844], ["O", 0.7534, 0.1198, 0.7484], ["O", 0.0092, 0.0899, 0.2024], ["O", 0.0868, 0.9064, 0.7602], ["O", 0.7383, 0.9417, 0.8237], ["O", 0.4006, 0.0099, 0.7314], ["O", 0.9911, 0.9815, 0.5522], ["O", 0.5416, 0.3525, 0.601], ["O", 0.314, 0.3444, 0.6312], ["Si", 0.1667, 0.7785, 0.6185], ["O", 0.2947, 0.1946, 0.3058], ["Si", 0.4231, 0.8387, 0.5567], ["O", 0.6344, 0.9967, 0.2663], ["O", 0.763, 0.9482, 0.3366], ["O", 0.7571, 0.2127, 0.3783], ["H", 0.8743, 0.1461, 0.1938], ["H", 0.0099, 0.0379, 0.2302], ["H", 0.0991, 0.1765, 0.2052], ["H", 0.3185, 0.3555, 0.1838], ["H", 0.3427, 0.6233, 0.8955], ["H", 0.89, 0.5259, 0.898], ["H", 0.6951, 0.7972, 0.9196], ["H", 0.0633, 0.1191, 0.8437]]}, "definitions": "The barrier for holes is the channel's valence edge less the insulator's, and that for electrons is the insulator's conduction edge less the channel's. By our own rule, the glass's valence edge passes over one filled level for every 20 anions, which in oxides usually puts it 0.2 to 0.7 eV under the highest, and with nitrogen can put it further. Its conduction edge passes over up to as many empty levels that are spread over fewer than ten atoms.", "run_times": ["r²SCAN and HSE06 on the channel in our DFT code, 2 runs (3 to 12 atoms): 8 to 30 s each on 16 vCPUs (AMD EPYC, Intel Xeon).", "melt, quench and vibrations of the glass with PET-MAD, 6 runs (111 atoms): 951 to 2,157 s each on 4 vCPUs (AMD EPYC, Intel Xeon).", "r²SCAN relaxation of the glass in our DFT code, 6 runs (111 atoms): 108 to 285 s each on 16 vCPUs (AMD EPYC).", "levels of the glass in our DFT code, once with HSE06 and twice with dielectric-dependent PBE0, 6 runs (111 atoms): 272 to 908 s each on 16 vCPUs (AMD EPYC, Intel Xeon).", "melt and quench of the film with PET-MAD, 16 runs (132 atoms): 1,597 to 3,472 s each on 4 vCPUs (AMD EPYC).", "relaxation of the sheet on the film with PET-MAD and D3, 16 runs (168 atoms): 308 to 651 s each on 4 vCPUs (AMD EPYC).", "r²SCAN+rVV10 relaxation of the stack in our DFT code, 16 runs (168 atoms): 65 to 126 s each on 16 vCPUs (AMD EPYC)."]}